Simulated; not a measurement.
{"formula": "CuAt", "space_group": "I4/m", "property": "refractive index and optical absorption", "method": {"name": "r²SCAN with spin–orbit coupling, by independent particles, with the shift that would give HSE06's gap without the coupling, and without excitons, local fields or phonons", "program": "dft", "known_error": "In our tests it missed 15 measured gaps of compounds of Tl, Pb or Bi by 0.4 eV on average, mostly too low, and eight refractive indices were 4% too high."}, "notes": ["Each transition is smeared by 0.1 eV, which limits how well an onset is placed.", "The remaining notes are on the crystal's structure and ground state.", "Nearly all the compounds of At from which the hull is built are copies of like elements' compounds, so a missing competing phase is likelier than usual.", "Spin–orbit coupling, left out unless a result names it, is strong in At. In our r²SCAN tests it raised four astatides' formation energies by 0.2 eV per At atom, lowered KAtF₄'s by as much, and narrowed the astatides' gaps by up to 0.9 eV.", "The ground state's two gaps alone don't show whether spin–orbit coupling has inverted the bands.", "With spin–orbit coupling a gap in r²SCAN+rVV10 is usually too narrow, unless the bands are inverted, so it needn't be nearer the real one than the gap without."], "caution": "Some of these results are doubtful; see the notes after them.", "structure": {"cell": {"a": 10.978, "c": 4.129}, "sites": [["Cu", "8h", 0.0651, 0.4096, 0], ["At", "8h", 0.249, 0.5736, 0]], "relaxed_in": "r²SCAN+rVV10", "starting_structure": "a guess, made by putting other elements into another crystal's structure, with its cell estimated from like compounds, by learned potentials and a fit to DFT's volumes"}, "values": {"refractive_index_at_long_wavelengths": 2.84, "electronic_permittivity": 8.08, "refractive_index_at_589_nm": 2.62, "birefringence_at_long_wavelengths": 0.121, "birefringence_at_589_nm": 0.003, "abbe_number": null, "onset_of_direct_absorption_at_1_per_μm_eV": 1.02, "onset_above_band_gap_eV": 0.13, "onset_of_direct_absorption_at_10_per_μm_eV": 1.31, "direct_absorption_at_589_nm_per_μm": 13, "efficiency_of_an_ideal_solar_cell_0.5_μm_thick_by_direct_absorption_percent": 26.6}, "ground_state": {"method": "r²SCAN+rVV10", "program": "dft", "energy_above_hull_meV_per_atom": 4, "magnetic_order": "none"}, "notes_on_the_results": {"notes": ["Every transition is moved up by 0.60 eV, which without the coupling would make the least direct gap 1.21 eV, as in HSE06. The coupling narrows r²SCAN's least direct gap by 0.27 eV, to 0.35 eV, which the shift makes 0.95 eV. It narrows r²SCAN's band gap by 0.22 eV, and the same change turns the 1.12 eV in HSE06 into 0.89 eV.", "Some polarisation reaches 1 per μm at 1.00 eV, and at 1.12 eV all of them do, a spread of 0.12 eV. By axis, it is first reached at 1.00 eV across c and 1.12 eV along c.", "Up to 8 eV, the mean ε₂, smoothed by 0.1 eV, has peaks of 5.2 at 1.4 eV, 6.3 at 3.2 eV, 6.7 at 5.4 eV and 6.7 at 6.7 eV.", "Light of 589 nm lies above the direct gap, so the index there is the real part of a complex one, which we haven't tested and which can change fast with the wavelength. The mean index rises by 0.1020 from 656 to 486 nm, for an Abbe number of 15.9, which doesn't count, since the crystal absorbs at or near those wavelengths.", "Sunlight (AM1.5G) offers 52.1 mA/cm² above the band gap of 0.89 eV, of which a film 500 nm thick on a mirror, with no reflection at its front, absorbs 47.8 by direct transitions. With only the radiative loss of a perfect absorber with that gap, a film's efficiency would be 26.6%. That is as uncertain as the absorption near the edge.", "Without the coupling, by the same functional and shift, absorption would reach 1 per μm at 1.21 eV, which is 0.09 eV above its band gap of 1.12 eV; the spread between polarisations would be 0.28 eV; at 589 nm the absorption would be 13 per μm and the index 2.78; a film's efficiency would be 29.0%.", "Local fields would lower the index and the absorption most for light polarised perpendicular to its chains. The shift exceeds the unshifted direct gap with the coupling, so the strength of the absorption near the edge is uncertain.", "HSE06's own gap with the coupling is 0.73 eV, where this spectrum takes 0.89.", "The remaining notes are on the crystal's structure and ground state.", "At its size, the gap in r²SCAN+rVV10 is typically 20 to 40% too narrow, by our tests, and can be under half the real one."]}, "run_times": {"this_property": ["r²SCAN single point, 2 runs (8 atoms): 13 s (48 k-points) and 30 s (160 k-points) on 4 vCPUs (Intel Xeon).", "r²SCAN single point with band energies, 2 runs (8 atoms, 80 k-points): 21 s (bands at 7 k-points) and 57 s (bands at 101 k-points) on 4 vCPUs (Intel Xeon).", "HSE06 single point with band energies (8 atoms, 81 k-points, bands at 2 k-points): 84 s on 16 vCPUs (Intel Xeon).", "r²SCAN+SOC single point with band energies (8 atoms, 81 k-points, with a search for the band edges over many further k-points): 4.4 min on 16 vCPUs (Intel Xeon).", "r²SCAN+SOC ground state and band symmetries (8 atoms, 6×6×6 k-mesh): 3.2 min on 16 vCPUs (Intel Xeon).", "r²SCAN+SOC single point with independent-particle optics (8 atoms, 81 k-points, 2,187-point k-mesh for the optics, 88 empty bands): 56 min on 16 vCPUs (Intel Xeon).", "r²SCAN single point with independent-particle optics (8 atoms, 81 k-points, 2,187-point k-mesh for the optics, 44 empty bands): 2.9 min on 16 vCPUs (Intel Xeon).", "r²SCAN single point with independent-particle optics (8 atoms, 160 k-points, 44 empty bands, k·p interpolation between the k-points): 13 min on 4 vCPUs (Intel Xeon).", "Together these used 19 vCPU-hours."]}}